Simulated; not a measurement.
{"property": "the formation energy and dipole of a step, from a vicinal face", "crystal": "fcc Rh", "terrace": "(111)", "step": "the B step (close-packed, with a triangular microfacet)", "vicinal_face": "(553)", "PBEsol_sizes_ang": {"terraces' width": 10.01, "step's period": 2.67, "step's height": 2.18}, "series": ["The B step (close-packed, with a triangular microfacet) on Rh(111), by the terraces' width", "The B step (close-packed, with a triangular microfacet) between (111) terraces, on the (553) faces of fcc crystals, by the crystal"], "method": "Plane-wave PAW DFT in VASP 6.6.1, in r²SCAN+rVV10, PBEsol, RPBE and LDA, with the dataset Rh (made for PBE), a cutoff of 400 eV and 0.3 eV of first-order Methfessel–Paxton smearing, from which the energies are extrapolated to none. In rVV10, b is 11.95. PBEsol relaxed the atoms, keeping their symmetry, until no force passed 0.007 eV/Å, with rough real-space projectors and 33 k-points in the whole zone. Each method's energy is a single point on that structure, stretched to the method's own bulk lattice, on 156 k-points in PBEsol and as dense a mesh in the others. Each slab's energy includes a small correction for the truncation of its Ewald sum. The runs have no spin. There is no spin–orbit, zero-point or thermal term. No reconstruction was tried, though some real faces and edges have one.", "definitions": "A vicinal face is a regular staircase of terraces and steps, each one layer high. The step's energy is the face's energy less that of its terraces, for each period or length of step, so it includes the steps' interaction at this spacing. The terraces' part is read from a straight line through the energies of relaxed flat slabs of 4 to 12 layers, whose single points have 1764 k-points, at as many Rh atoms for the area projected on the terrace. That fit, and the mean that gives the terrace's work function, weight the thicker slabs more. The dipole is the fall in the work function from the flat terrace's, times the face's area for each period of step and the vacuum's permittivity, and is positive with its positive end outward. Each slab was cut from the bulk crystal with a centre of inversion, so that its two faces are alike, and no atom is held. Lengths are in Å, and atoms are listed from the outermost in. Neighbours are those within 3.20 Å as cut. An atom's move and the mean change in its distances to them are from the slab as cut. Its d centre is the mean energy of its filled d states, relative to the Fermi level.", "known_errors": "This method missed our check against 13 measured step energies, some of which are free energies at high temperature. r²SCAN+rVV10's median error was 17% (PBEsol 11%, LDA 14%, RPBE 41%), within our mark of 20%, but only 61% of clearly different pairs came in the right order, where we asked for 80%. Its eight values on Cu, Ag, Pt and Pb were all within 20%, and two on TiN(100) within 31%. On Nb(110) it was five times the measured value, whose surface probably held oxygen. Its dipoles were 28% under the measured one on Cu(111), and 76% under on Pt(111). In PBEsol tests, steps' energies on Cu(111), Cu(100), Ru(0001), Mo(110) and Ir(111) stayed within ±1.5% in slabs 16 to 24 Å thick. Al's were up to 17% higher at 18 Å than at 24 Å with a denser k-mesh and wider smearing, and their dipoles were up to 3.5 times as large, or of the other sign. From 24 to 36 Å, four of Al's then stayed within ±3%, though their dipoles still moved by 10 to 28%. One on Ir(110) varied by ±9% from 18 to 30 Å, one on Pb(100) by ±10% from 18 to 24 Å, and one on Pb(111) by ±13% from 18 to 36 Å. On wide terraces of Cu and Ag, a k-mesh 1.7 times as dense each way moved them by 1 to 3%. Relaxing in each method moved those on Cu, Ru, Mo and TiN(100) by at most 0.5%. None of 13 steps found a lower structure when shaken in a cell twice as long.", "step_energy_meV_per_period": {"r²SCAN+rVV10": 513, "PBEsol": 524, "RPBE": 405, "LDA": 557}, "step_energy_meV_per_ang": {"r²SCAN+rVV10": 191.2, "PBEsol": 196.3, "RPBE": 148.8, "LDA": 209.9}, "agreement": "The methods agree on its sign, and their range is 31% of their mean.", "changes_in_PBEsol's_energy_per_period_in_numerical_checks": {"a slab about 13 Å thick in place of 18": "-16 meV (3%)", "a k-mesh about 1.25 times as coarse each way": "-2 meV (0%)", "the two flat slabs of the nearest thicknesses in place of the line through all": "-4 meV (1%)"}, "trial_with_spin": "In r²SCAN+rVV10, on the relaxation's k-mesh and begun with 1 μB on each transition-metal atom, the thinner slab kept up to 0.56 μB on an atom, and changed in energy by -7 meV for each period of step, with its terrace and all that lies beneath.", "vicinal_face's_surface_energy_J_per_m2": {"r²SCAN+rVV10": 2.852, "PBEsol": 2.696, "RPBE": 2.004, "LDA": 2.893}, "vicinal_face's_work_function_eV": {"r²SCAN+rVV10": 4.95, "PBEsol": 5.01, "RPBE": 4.71, "LDA": 5.27}, "step_dipole_debye_per_period": {"r²SCAN+rVV10": 0.208, "PBEsol": 0.2, "RPBE": 0.187, "LDA": 0.194}, "change_in_PBEsol's_dipole_on_the_thinner_slab": "-0.002 debye (1%)", "in_PBEsol": {"missing_neighbours_per_period_beyond_the_terraces'": 2.0, "estimate_from_the_terrace's_energy_and_square_roots_of_neighbour_counts_meV_per_period": 704, "fall_in_the_step's_energy_by_relaxation_meV_per_period": 91, "slab": {"face": "(553)", "atoms": {"Rh": 36}, "thickness_in_the_terrace's_layers": 8.3, "cell_ang": [[2.669, 0.0, 0.0], [1.334, 10.249, 0.0], [0.0, 0.0, 29.2]], "upper_face's_atoms_that_lack_neighbours": ["Rh at 3.34 8.67 23.08; 7 neighbours; moved by +0.00 -0.10 -0.11; bonds -1.9%; d centre -2.34 eV", "Rh at 2.00 6.47 22.64; 9 neighbours; moved by +0.00 -0.04 -0.07; bonds -1.2%; d centre -2.65 eV", "Rh at 0.67 4.25 22.16; 9 neighbours; moved by +0.00 +0.00 -0.05; bonds -0.7%; d centre -2.58 eV", "Rh at 2.00 2.00 21.69; 9 neighbours; moved by +0.00 +0.00 -0.03; bonds -0.7%; d centre -2.59 eV", "Rh at 2.00 10.00 21.28; 11 neighbours; moved by +0.00 +0.02 +0.04; bonds -0.2%; d centre -2.92 eV"]}}, "terrace's_surface_energy_J_per_m2": {"r²SCAN+rVV10": 2.615, "PBEsol": 2.445, "RPBE": 1.817, "LDA": 2.623}, "terrace's_work_function_eV": {"r²SCAN+rVV10": 5.23, "PBEsol": 5.29, "RPBE": 4.96, "LDA": 5.54}, "bulk_lattices_ang": {"r²SCAN+rVV10": {"a": 3.795}, "PBEsol": {"a": 3.774}, "RPBE": {"a": 3.848}, "LDA": {"a": 3.754}}, "doubts": ["Some of these results are doubtful; see the notes after them."], "notes_on_the_results": {"doubts": ["In r²SCAN+rVV10, spin lowers the thinner slab by 7 meV for each period of step, so that method's values, which are without spin, aren't of its lowest state. The other methods weren't tried with spin."]}, "run_times": ["r²SCAN+rVV10 fit of a bulk lattice, in VASP (1 atoms): 94 s on 16 vCPUs (AMD EPYC).", "PBEsol fit of a bulk lattice, in VASP (1 atoms): 28 s on 16 vCPUs (Intel Xeon).", "RPBE fit of a bulk lattice, in VASP (1 atoms): 28 s on 16 vCPUs (AMD EPYC).", "LDA fit of a bulk lattice, in VASP (1 atoms): 46 s on 16 vCPUs (AMD EPYC).", "PBEsol relaxation of a slab, in VASP (36 atoms): 613 s on 32 vCPUs (AMD EPYC).", "r²SCAN+rVV10 single point of a slab, in VASP (36 atoms): 1,866 s on 32 vCPUs (AMD EPYC).", "PBEsol relaxation of a slab, in VASP, 10 runs (4 to 26 atoms): 37 to 351 s each on 16 vCPUs (AMD EPYC).", "r²SCAN+rVV10 single point of a slab, in VASP, 12 runs (4 to 26 atoms): 109 to 1,067 s each on 16 vCPUs (AMD EPYC, Intel Xeon).", "PBEsol single point of a slab, in VASP, 2 runs (36 atoms): 540 to 925 s each on 32 vCPUs (AMD EPYC).", "PBEsol single point of a slab, in VASP, 10 runs (4 to 26 atoms): 33 to 699 s each on 16 vCPUs (AMD EPYC).", "RPBE single point of a slab, in VASP (36 atoms): 1,223 s on 32 vCPUs (AMD EPYC).", "RPBE single point of a slab, in VASP, 9 runs (4 to 12 atoms): 57 to 379 s each on 16 vCPUs (AMD EPYC, Intel Xeon).", "LDA single point of a slab, in VASP (36 atoms): 681 s on 32 vCPUs (AMD EPYC).", "LDA single point of a slab, in VASP, 9 runs (4 to 12 atoms): 38 to 440 s each on 16 vCPUs (AMD EPYC)."]}